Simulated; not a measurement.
{"formula": "BaCe(PO4)2", "space_group": "C2", "property": "band gap", "method": {"name": "HSE06, without phonons or spin–orbit coupling, but for the values that name the coupling", "program": "dft", "known_error": "In our three tests on gaps that end in an empty f level, HSE06 without spin–orbit coupling lay 0 to 1.1 eV above the measured optical gap."}, "notes": ["The change that spin–orbit coupling makes to the gap is from HSE06 made self-consistent with it.", "Coordinates of k are in the reciprocal axes of the conventional cell."], "caution": "The crystal's structure or ground state is in some doubt; see the notes after the results.", "structure": {"cell": {"a": 7.848, "b": 5.114, "c": 8.514, "beta": 92.97}, "sites": [["Ba", "2a", 0, 0, 0], ["Ce", "2b", 0, 0.0455, 0.5], ["P", "4c", 0.1091, 0.4838, 0.2708], ["O", "4c", 0.0496, 0.304, 0.7181], ["O", "4c", 0.0596, 0.7714, 0.299], ["O", "4c", 0.1801, 0.4546, 0.1098], ["O", "4c", 0.2272, 0.3864, 0.4109]], "relaxed_in": "r²SCAN", "starting_structure": "a calculated one from the Alexandria database"}, "values": {"band_gap_eV": 3.04, "gap_type": "indirect, but nearly direct", "valence_top_at": "zone-boundary point k = (1, 0, 0)", "conduction_bottom_at": "Γ", "least_direct_gap_eV": 3.06, "least_direct_gap_at": "zone-boundary point k = (1, 0, 0)", "band_gap_with_spin_orbit_eV": 2.9, "gap_type_with_spin_orbit": "indirect", "conduction_bottom_with_spin_orbit_at": "near k = (0.36, 0, −0.28)", "least_direct_gap_with_spin_orbit_eV": 2.94}, "ground_state": {"method": "r²SCAN", "program": "dft", "energy_above_hull_meV_per_atom": 23, "band_gap_eV": 1.66, "magnetic_order": "none"}, "notes_on_the_results": {"notes": ["The remaining notes are on the crystal's structure and ground state.", "The crystal lies 23 meV per atom above another structure of this formula, one built by analogy with a form of BaThP₂O₈, in space group C2/c."]}, "run_times": {"this_property": ["HSE06 single point with band energies (12 atoms, 64 k-points, bands at 5 k-points): 1.9 min on 16 vCPUs (Intel Xeon).", "r²SCAN+SOC single point with band energies (12 atoms, 36 k-points, with a search for the band edges over many further k-points): 24 s on 16 vCPUs (Intel Xeon).", "HSE06+SOC single point with band energies (12 atoms, 64 k-points, bands at 2 k-points): 8.1 min on 16 vCPUs (Intel Xeon).", "Together these used 2.8 vCPU-hours."]}}